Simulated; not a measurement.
{"material": "Ho on CdSe(000-1)", "family": "semiconductors under one contact", "design": {"semiconductor": "CdSe", "face": "(000-1)", "contact": "Ho"}, "name": "Ho on CdSe(000-1)", "semiconductor": "CdSe", "semiconductor_face": "(000-1)", "contact": "Ho", "contact_structure": "hcp", "contact_space_group": "P6_3/mmc", "spin": "none, so any magnetic order is left out", "terminating_element": null, "segregated_element": null, "method": "Periodic cells of alternating semiconductor and contact, each with two interfaces and its own orientation of the contact, which takes the strain. The learned potential PET-MAD chose each cell's endings and arrangement. Our DFT code then relaxed all but the semiconductor's middle in r²SCAN (PAW, 480 eV). A barrier joins r²SCAN's Fermi level to the bulk's HSE06 band edges through the electrostatic potential in that middle, with spin–orbit coupling in the valence edge. It is the named face's, and the interface energy is the mean of that face's and the opposite one's. The interface energy is against the bulk semiconductor and the strained contact, whose strain energy is the learned potential's, at the chemical potentials given, which are in the middle of any range that is left free, and against the pure element for any added atoms. That with no reservoir has each cell at the potentials that favour it least, of those that the two crystals allow. A relaxation has settled once its forces are under 0.12 eV/Å and the next step promises under 0.03 eV, or once they are under 0.35 eV/Å and two steps have gained under 0.03 eV.", "check_against_measurements": {"summary": "The calculated electron barriers were compared with 84 published values, for cleanly laid metals and a few silicides on 16 semiconductors, and their difference between two semiconductors under one contact was 0.42 eV off (root mean square), or 0.38 eV without two partly finished cases. Diamond, SiC, GaN and ZnO were then set aside, as their barriers had been 0.6 to 1.2 eV off in separate checks of changing the contact, and on the other eleven it was 0.30 eV off, against 0.58 eV for predicting none, with barriers that were 0.16 eV too low on average, and nearly 0.4 eV on ZnS, ZnTe and CdTe. The difference between two contacts on one III–V crystal was worse than predicting none, and so was that between two nitrides or other such compounds on Si or Ge. On Ge, counting a later comparison, six of the seven contacts that were calculated under 0.35 eV measure 0.49 to 0.60. The ordered alloys, InAs, GaSb, AlSb, AlP, BP, BAs, BeTe, CdSe, the polar faces of CdS, compound contacts on any of these but Si and Ge, hole barriers, interface energies and the effect of changing the face are unchecked.", "properties": {"electron barrier": {"bar": "missed, with an error in a change of 0.42 eV, against a bar of 0.40 and 1.50 for predicting no change, once two partly finished cases are counted", "least_change_taken_as_resolved": "0.45 eV"}}, "failed": {"a barrier's change between two contacts on one III–V crystal": "an error in a change of 0.22 eV, against a bar of 0.40 and 0.17 for predicting no change", "a barrier's change between two nitrides or other such compounds on Si or Ge": "an error in a change of 0.36 eV, against a bar of 0.40 and 0.26 for predicting no change"}}, "known_limit": "Where our DFT code holds a lanthanide's 4f shell in the core, it uses pslibrary's PAW files with an added f projector. That projector was set by agreement with VASP, so a repeat in VASP isn't wholly independent.", "notes": ["on this polar face the barrier is rough, as the potential's slope in the semiconductor's middle is followed in a straight line to the face", "the 4f electrons of Ho are held in the core, as for a trivalent atom", "every interface is clean and at 0 K; the search lets the outer 3 to 4 Å of each crystal mix, which for a reactive metal can take up most or all of the contact, as that may be only 11 Å thick", "the search is short and can miss the lowest arrangement, and the barriers have no image lowering or band bending", "the k-mesh is shifted to leave out the zone's centre, so states at a band's very edge aren't sampled; a negative barrier means that the Fermi level lies in the band, and its size is rough", "VASP supplied the band edges' small steps from the k-mesh to the true extrema, and the spin–orbit shift", "the learned potential was given Y in place of Ho", "the search could add or remove outer atoms, so the element that meets the contact needn't be the one that usually ends this face"], "caution": "Some of these results are doubtful; see the notes after them.", "electron_barrier_eV": -0.43, "hole_barrier_eV": 1.84, "hse06_band_gap_eV": 1.41, "interface_energy_J_per_m2": -2.93, "interface_energy_with_no_reservoir_J_per_m2": -2.22, "values_are": "means over the cells", "cells_without_a_result": 0, "barrier_standard_error_eV": 0.46, "barrier_standard_error_is": "from these cells' scatter", "chemical_potentials_against_the_elements_eV": {"Cd": -0.76, "Se": -0.76, "Ho": 0.0}, "cells": [{"contact_face": "(0001)", "contact_strains_percent": [4.3, 4.3], "area_angstrom2": 49.1, "formula": "Cd21Ho22Se27", "electron_barrier_eV": 0.03, "hole_barrier_eV": 1.38, "interface_energy_J_per_m2": -2.98, "rough_electron_barrier_at_the_opposite_face_eV": -0.6, "k_mesh": [4, 4, 1], "largest_force_eV_per_angstrom": 0.082, "relaxation_settled": true, "thickest_mixed_layer_angstrom": 1.8, "contact_atoms": 22, "contact_atoms_over_3.6_angstrom_from_the_semiconductors": 9, "structure_from_the_learned_potential": {"lattice_angstrom": [[6.519, 3.764, 0.0], [-6.519, 3.764, 0.0], [-1.062, -2.58, 43.135]], "species": ["Ho", "Ho", "Ho", "Ho", "Se", "Se", "Ho", "Ho", "Ho", "Se", "Se", "Se", "Cd", "Cd", "Cd", "Se", "Se", "Se", "Cd", "Cd", "Cd", "Se", "Se", "Se", "Cd", "Cd", "Cd", "Se", "Se", "Se", "Cd", "Cd", "Cd", "Se", "Se", "Se", "Cd", "Cd", "Cd", "Se", "Se", "Se", "Cd", "Cd", "Cd", "Se", "Se", "Se", "Cd", "Cd", "Cd", "Se", "Ho", "Ho", "Ho", "Se", "Se", "Se", "Ho", "Ho", "Ho", "Ho", "Ho", "Ho", "Ho", "Ho", "Ho", "Ho", "Ho", "Ho"], "cartesian_positions_angstrom": [[2.183, 1.267, -16.81], [-1.137, 3.181, -16.803], [2.181, 4.962, -16.798], [5.51, 3.188, -16.788], [4.349, 5.031, -14.856], [-0.001, 5.024, -14.857], [2.175, 6.264, -13.345], [-0.016, 2.534, -13.341], [4.373, 2.54, -13.331], [-2.198, 3.791, -11.987], [2.176, 3.748, -11.984], [0.033, 0.029, -11.983], [-2.175, 3.775, -9.249], [2.175, 3.771, -9.244], [0.004, 0.011, -9.243], [2.175, 1.265, -8.446], [-2.172, 1.265, -8.452], [0.0, 5.028, -8.452], [2.173, 1.255, -5.757], [-2.173, 1.255, -5.757], [0.0, 5.018, -5.757], [-2.173, 3.764, -4.877], [0.0, 0.0, -4.877], [2.173, 3.764, -4.877], [-2.173, 3.764, -2.212], [0.0, 0.0, -2.212], [2.173, 3.764, -2.212], [2.173, 1.255, -1.332], [-2.173, 1.255, -1.332], [0.0, 5.018, -1.332], [2.173, 1.255, 1.332], [-2.173, 1.255, 1.332], [0.0, 5.018, 1.332], [-2.173, 3.764, 2.212], [0.0, 0.0, 2.212], [2.173, 3.764, 2.212], [-2.173, 3.764, 4.877], [0.0, 0.0, 4.877], [2.173, 3.764, 4.877], [2.173, 1.255, 5.757], [-2.173, 1.255, 5.757], [0.0, 5.018, 5.757], [2.171, 1.23, 8.376], [-2.14, 1.234, 8.433], [-0.018, 5.02, 8.385], [2.164, 3.751, 9.245], [-2.178, 3.774, 9.313], [0.023, 7.503, 9.383], [1.702, 2.957, 11.746], [-2.106, 4.776, 11.79], [0.283, 7.16, 12.052], [3.85, 5.303, 12.74], [-0.463, 2.647, 13.981], [4.189, 2.944, 14.226], [-4.464, 2.614, 14.593], [1.685, 3.687, 15.51], [-2.237, 4.222, 15.769], [-0.142, 0.426, 15.814], [-1.106, 2.411, 17.815], [-1.013, 6.131, 17.875], [-4.34, 4.359, 17.846], [2.242, 4.403, 18.115], [1.109, 6.259, 20.71], [4.432, 4.309, 20.685], [-2.151, 4.309, 20.673], [1.096, 2.45, 20.668], [-4.298, 4.321, 23.56], [-1.053, 2.448, 23.5], [-1.043, 6.235, 23.558], [2.184, 4.328, 23.531]]}, "structure_relaxed_in_r2scan": {"lattice_angstrom": [[6.519, 3.764, 0.0], [-6.519, 3.764, 0.0], [-1.06, -2.607, 42.917]], "species": ["Ho", "Ho", "Ho", "Ho", "Se", "Se", "Ho", "Ho", "Ho", "Se", "Se", "Se", "Cd", "Cd", "Cd", "Se", "Se", "Se", "Cd", "Cd", "Cd", "Se", "Se", "Se", "Cd", "Cd", "Cd", "Se", "Se", "Se", "Cd", "Cd", "Cd", "Se", "Se", "Se", "Cd", "Cd", "Cd", "Se", "Se", "Se", "Cd", "Cd", "Cd", "Se", "Se", "Se", "Cd", "Cd", "Cd", "Se", "Ho", "Ho", "Ho", "Se", "Se", "Se", "Ho", "Ho", "Ho", "Ho", "Ho", "Ho", "Ho", "Ho", "Ho", "Ho", "Ho", "Ho"], "cartesian_positions_angstrom": [[2.192, 1.274, -16.784], [-1.162, 3.188, -16.753], [2.18, 4.943, -16.745], [5.534, 3.211, -16.736], [4.334, 5.031, -14.821], [0.013, 5.022, -14.83], [2.169, 6.244, -13.321], [-0.025, 2.538, -13.332], [4.377, 2.522, -13.335], [-2.202, 3.783, -11.987], [2.176, 3.734, -11.991], [0.027, 0.022, -11.993], [-2.175, 3.769, -9.298], [2.173, 3.764, -9.3], [0.001, 0.005, -9.301], [2.172, 1.259, -8.431], [-2.173, 1.26, -8.438], [0.001, 5.024, -8.438], [2.173, 1.255, -5.757], [-2.173, 1.255, -5.757], [0.0, 5.018, -5.757], [-2.173, 3.764, -4.877], [0.0, 0.0, -4.877], [2.173, 3.764, -4.877], [-2.173, 3.764, -2.212], [0.0, 0.0, -2.212], [2.173, 3.764, -2.212], [2.173, 1.255, -1.332], [-2.173, 1.255, -1.332], [0.0, 5.018, -1.332], [2.173, 1.255, 1.332], [-2.173, 1.255, 1.332], [0.0, 5.018, 1.332], [-2.173, 3.764, 2.212], [0.0, 0.0, 2.212], [2.173, 3.764, 2.212], [-2.173, 3.764, 4.877], [0.0, 0.0, 4.877], [2.173, 3.764, 4.877], [2.173, 1.255, 5.757], [-2.173, 1.255, 5.757], [0.0, 5.018, 5.757], [2.176, 1.223, 8.407], [-2.14, 1.235, 8.48], [-0.003, 5.01, 8.421], [2.177, 3.733, 9.271], [-2.167, 3.775, 9.34], [0.021, 7.497, 9.391], [1.678, 2.928, 11.815], [-2.098, 4.846, 11.835], [0.306, 7.179, 12.099], [3.851, 5.302, 12.755], [-0.465, 2.604, 14.024], [4.122, 2.965, 14.312], [-4.458, 2.635, 14.624], [1.617, 3.736, 15.534], [-2.221, 4.232, 15.738], [-0.157, 0.42, 15.823], [-1.134, 2.406, 17.811], [-1.005, 6.155, 17.905], [-4.315, 4.346, 17.831], [2.275, 4.438, 18.092], [1.103, 6.273, 20.717], [4.431, 4.331, 20.672], [-2.138, 4.296, 20.64], [1.089, 2.424, 20.626], [-4.277, 4.331, 23.443], [-1.044, 2.434, 23.374], [-1.058, 6.213, 23.423], [2.194, 4.29, 23.387]]}}, {"contact_face": "(10-10)", "contact_strains_percent": [4.3, -2.3], "area_angstrom2": 81.8, "formula": "Cd34Ho39Se43", "electron_barrier_eV": -0.89, "hole_barrier_eV": 2.3, "interface_energy_J_per_m2": -2.89, "rough_electron_barrier_at_the_opposite_face_eV": -0.35, "depth_of_the_deepest_atom_whose_bonding_differs_from_the_bulks_angstrom": 4.4, "k_mesh": [4, 4, 1], "largest_force_eV_per_angstrom": 0.053, "relaxation_settled": true, "thickest_mixed_layer_angstrom": 5.5, "contact_atoms": 39, "contact_atoms_over_3.6_angstrom_from_the_semiconductors": 12, "structure_from_the_learned_potential": {"lattice_angstrom": [[6.519, 3.764, 0.0], [-8.692, 7.528, 0.0], [-1.855, -2.383, 42.507]], "species": ["Ho", "Ho", "Ho", "Ho", "Ho", "Ho", "Ho", "Ho", "Se", "Se", "Se", "Ho", "Ho", "Ho", "Ho", "Se", "Se", "Se", "Se", "Cd", "Cd", "Cd", "Cd", "Cd", "Se", "Se", "Se", "Se", "Se", "Cd", "Cd", "Cd", "Cd", "Cd", "Se", "Se", "Se", "Se", "Se", "Cd", "Cd", "Cd", "Cd", "Cd", "Se", "Se", "Se", "Se", "Se", "Cd", "Cd", "Cd", "Cd", "Cd", "Se", "Se", "Se", "Se", "Se", "Cd", "Cd", "Cd", "Cd", "Cd", "Se", "Se", "Se", "Se", "Se", "Cd", "Cd", "Cd", "Cd", "Cd", "Se", "Se", "Se", "Se", "Se", "Ho", "Ho", "Se", "Se", "Cd", "Se", "Cd", "Ho", "Ho", "Se", "Ho", "Ho", "Ho", "Cd", "Se", "Cd", "Se", "Ho", "Ho", "Ho", "Ho", "Ho", "Ho", "Ho", "Ho", "Ho", "Ho", "Ho", "Ho", "Ho", "Ho", "Ho", "Ho", "Ho", "Ho", "Ho", "Ho"], "cartesian_positions_angstrom": [[-0.966, 2.35, -17.784], [2.314, 4.231, -17.772], [-3.863, 7.392, -17.051], [-0.587, 9.262, -17.037], [1.017, 6.473, -15.622], [-2.257, 4.604, -15.641], [5.031, 3.284, -15.348], [1.767, 1.404, -15.328], [-0.92, 2.292, -14.759], [-4.443, 8.409, -14.124], [-7.711, 6.529, -14.123], [-5.048, 5.677, -13.901], [-1.778, 7.559, -13.902], [-3.09, 2.311, -12.722], [0.154, 4.207, -12.722], [2.361, 4.144, -14.615], [-2.56, 5.13, -12.654], [0.702, 7.027, -12.63], [-0.742, 2.055, -11.232], [2.258, 4.18, -10.33], [-0.02, 7.494, -8.741], [-1.919, 3.483, -9.142], [-0.038, 0.304, -8.972], [-4.436, 7.503, -8.579], [2.2, 1.504, -8.472], [-4.205, 4.913, -8.521], [-2.186, 8.906, -8.519], [4.075, 4.811, -8.298], [0.125, 4.948, -8.438], [2.173, 1.255, -5.757], [-4.346, 5.018, -5.757], [-2.173, 8.782, -5.757], [4.346, 5.018, -5.757], [0.0, 5.018, -5.757], [-4.346, 7.528, -4.877], [-2.173, 3.764, -4.877], [0.0, 7.528, -4.877], [0.0, 0.0, -4.877], [2.173, 3.764, -4.877], [-4.346, 7.528, -2.212], [-2.173, 3.764, -2.212], [0.0, 7.528, -2.212], [0.0, 0.0, -2.212], [2.173, 3.764, -2.212], [2.173, 1.255, -1.332], [-4.346, 5.018, -1.332], [-2.173, 8.782, -1.332], [4.346, 5.018, -1.332], [0.0, 5.018, -1.332], [2.173, 1.255, 1.332], [-4.346, 5.018, 1.332], [-2.173, 8.782, 1.332], [4.346, 5.018, 1.332], [0.0, 5.018, 1.332], [-4.346, 7.528, 2.212], [-2.173, 3.764, 2.212], [0.0, 7.528, 2.212], [0.0, 0.0, 2.212], [2.173, 3.764, 2.212], [-4.346, 7.528, 4.877], [-2.173, 3.764, 4.877], [0.0, 7.528, 4.877], [0.0, 0.0, 4.877], [2.173, 3.764, 4.877], [2.173, 1.255, 5.757], [-4.346, 5.018, 5.757], [-2.173, 8.782, 5.757], [4.346, 5.018, 5.757], [0.0, 5.018, 5.757], [2.17, 1.22, 8.36], [-4.463, 5.069, 8.337], [-2.147, 8.807, 8.364], [4.235, 4.814, 8.341], [0.11, 5.058, 8.341], [-0.048, 0.038, 9.394], [-0.004, 7.511, 9.629], [2.076, 3.662, 9.512], [-4.25, 7.507, 9.386], [-2.185, 3.771, 9.33], [-0.134, 2.398, 10.955], [-2.22, 6.194, 10.919], [-0.17, 4.759, 12.451], [-4.253, 5.964, 12.759], [3.63, 5.619, 12.576], [1.204, 1.082, 13.008], [-1.909, 8.663, 13.749], [0.732, 7.38, 12.833], [-5.988, 6.955, 14.714], [-4.519, 9.639, 15.49], [1.789, 3.425, 14.405], [-2.13, 5.187, 14.508], [5.483, 4.572, 14.842], [2.466, 6.251, 15.207], [-0.481, 3.324, 15.944], [-0.154, 7.62, 15.87], [-3.868, 6.078, 16.591], [-5.374, 8.181, 17.847], [0.69, 5.264, 17.644], [-2.673, 3.521, 17.698], [-2.047, 9.8, 17.254], [-2.181, 6.754, 18.772], [3.696, 3.905, 18.282], [-5.62, 4.843, 18.714], [0.238, 1.813, 18.364], [-3.615, 9.107, 20.611], [2.286, 6.211, 20.705], [-7.021, 7.092, 20.704], [-0.958, 4.302, 20.688], [-0.66, 7.603, 21.911], [-1.272, 1.059, 21.639], [-3.923, 5.756, 21.776], [2.019, 2.881, 21.516], [-2.056, 9.943, 23.735], [-2.648, 3.457, 23.922], [-5.295, 8.051, 23.712], [0.632, 5.282, 23.918]]}, "structure_relaxed_in_r2scan": {"lattice_angstrom": [[6.519, 3.764, 0.0], [-8.692, 7.528, 0.0], [-1.853, -2.377, 42.132]], "species": ["Ho", "Ho", "Ho", "Ho", "Ho", "Ho", "Ho", "Ho", "Se", "Se", "Se", "Ho", "Ho", "Ho", "Ho", "Se", "Se", "Se", "Se", "Cd", "Cd", "Cd", "Cd", "Cd", "Se", "Se", "Se", "Se", "Se", "Cd", "Cd", "Cd", "Cd", "Cd", "Se", "Se", "Se", "Se", "Se", "Cd", "Cd", "Cd", "Cd", "Cd", "Se", "Se", "Se", "Se", "Se", "Cd", "Cd", "Cd", "Cd", "Cd", "Se", "Se", "Se", "Se", "Se", "Cd", "Cd", "Cd", "Cd", "Cd", "Se", "Se", "Se", "Se", "Se", "Cd", "Cd", "Cd", "Cd", "Cd", "Se", "Se", "Se", "Se", "Se", "Ho", "Ho", "Se", "Se", "Cd", "Se", "Cd", "Ho", "Ho", "Se", "Ho", "Ho", "Ho", "Cd", "Se", "Cd", "Se", "Ho", "Ho", "Ho", "Ho", "Ho", "Ho", "Ho", "Ho", "Ho", "Ho", "Ho", "Ho", "Ho", "Ho", "Ho", "Ho", "Ho", "Ho", "Ho", "Ho"], "cartesian_positions_angstrom": [[-0.976, 2.349, -17.692], [2.312, 4.24, -17.683], [-3.86, 7.381, -17.088], [-0.593, 9.262, -17.079], [1.035, 6.444, -15.568], [-2.241, 4.568, -15.58], [5.047, 3.251, -15.276], [1.78, 1.369, -15.256], [-0.906, 2.262, -14.7], [-4.395, 8.314, -14.157], [-7.664, 6.441, -14.173], [-4.987, 5.553, -14.01], [-1.707, 7.441, -14.017], [-3.126, 2.349, -12.74], [0.126, 4.252, -12.74], [2.375, 4.105, -14.538], [-2.56, 5.124, -12.577], [0.692, 7.038, -12.476], [-0.767, 2.072, -11.239], [2.229, 4.095, -10.321], [-0.024, 7.502, -8.897], [-1.934, 3.523, -9.198], [-0.091, 0.364, -9.064], [-4.418, 7.534, -8.687], [2.19, 1.489, -8.471], [-4.224, 4.946, -8.503], [-2.178, 8.94, -8.526], [4.042, 4.859, -8.287], [0.113, 4.978, -8.432], [2.173, 1.255, -5.757], [-4.346, 5.018, -5.757], [-2.173, 8.782, -5.757], [4.346, 5.018, -5.757], [0.0, 5.018, -5.757], [-4.346, 7.528, -4.877], [-2.173, 3.764, -4.877], [0.0, 7.528, -4.877], [0.0, 0.0, -4.877], [2.173, 3.764, -4.877], [-4.346, 7.528, -2.212], [-2.173, 3.764, -2.212], [0.0, 7.528, -2.212], [0.0, 0.0, -2.212], [2.173, 3.764, -2.212], [2.173, 1.255, -1.332], [-4.346, 5.018, -1.332], [-2.173, 8.782, -1.332], [4.346, 5.018, -1.332], [0.0, 5.018, -1.332], [2.173, 1.255, 1.332], [-4.346, 5.018, 1.332], [-2.173, 8.782, 1.332], [4.346, 5.018, 1.332], [0.0, 5.018, 1.332], [-4.346, 7.528, 2.212], [-2.173, 3.764, 2.212], [0.0, 7.528, 2.212], [0.0, 0.0, 2.212], [2.173, 3.764, 2.212], [-4.346, 7.528, 4.877], [-2.173, 3.764, 4.877], [0.0, 7.528, 4.877], [0.0, 0.0, 4.877], [2.173, 3.764, 4.877], [2.173, 1.255, 5.757], [-4.346, 5.018, 5.757], [-2.173, 8.782, 5.757], [4.346, 5.018, 5.757], [0.0, 5.018, 5.757], [2.161, 1.224, 8.405], [-4.454, 5.06, 8.382], [-2.121, 8.814, 8.404], [4.187, 4.846, 8.406], [0.074, 5.033, 8.391], [-0.059, 0.044, 9.388], [-0.006, 7.494, 9.647], [2.037, 3.634, 9.541], [-4.231, 7.514, 9.39], [-2.203, 3.794, 9.388], [-0.223, 2.356, 11.049], [-2.225, 6.257, 11.014], [-0.231, 4.725, 12.453], [-4.298, 5.887, 12.756], [3.624, 5.62, 12.708], [1.196, 1.11, 13.055], [-1.796, 8.644, 13.75], [0.785, 7.286, 12.844], [-5.949, 6.973, 14.726], [-4.555, 9.656, 15.514], [1.799, 3.441, 14.448], [-2.124, 5.225, 14.554], [5.502, 4.57, 14.885], [2.483, 6.293, 15.236], [-0.48, 3.358, 15.932], [-0.187, 7.57, 15.864], [-3.84, 6.145, 16.56], [-5.425, 8.178, 17.858], [0.725, 5.269, 17.669], [-2.642, 3.505, 17.717], [-2.012, 9.822, 17.231], [-2.139, 6.785, 18.678], [3.748, 3.9, 18.226], [-5.603, 4.858, 18.586], [0.237, 1.845, 18.326], [-3.592, 9.133, 20.539], [2.292, 6.232, 20.634], [-7.067, 7.071, 20.586], [-0.962, 4.307, 20.646], [-0.658, 7.597, 21.749], [-1.292, 1.092, 21.464], [-3.935, 5.799, 21.59], [2.018, 2.874, 21.295], [-2.067, 9.975, 23.514], [-2.666, 3.484, 23.71], [-5.312, 8.079, 23.492], [0.646, 5.262, 23.701]]}}], "notes_on_the_results": {"notes": ["in cells 1 and 2 the two interfaces together are rich in the semiconductor's anions, as the search could choose among a face's endings and add atoms; a real contact with fewer to draw on could have another barrier", "at electron barriers under 0.16 eV the Fermi level is inside r²SCAN's own conduction band, whose electrons may hold the barrier up", "in all of its cells the two crystals have mixed, so the interface isn't abrupt: the barrier there is that of the mixed layer found, and not of the contact's own crystal and face, and the interface energy includes the heat of that reaction, as far as this thin cell and short search let it go", "the search could add or remove atoms at the chemical potentials given, as if from a reservoir, and the interface energy includes what that gained; had the two crystals been their only source, with pure elements left over, the same cells would give −2.22 J/m², or less if those elements reacted in turn", "the calculated gap is 0.2 to 0.4 eV narrower than the measured one"]}, "run_times": ["structure search with the learned potential PET-MAD, 2 runs (70 to 116 atoms): 495 to 602 s each on 16 vCPUs (AMD EPYC).", "r²SCAN relaxation in our DFT code, 2 runs (70 to 116 atoms): 90 to 332 s each on 16 vCPUs (AMD EPYC).", "r²SCAN single point in our DFT code (70 atoms): 590 s on 16 vCPUs (AMD EPYC).", "r²SCAN single point in our DFT code (116 atoms): 220 s on 60 vCPUs (Intel Xeon)."]}